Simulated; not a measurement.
{"formula": "WMo2Te6", "space_group": "P3m1", "property": "orbital make-up of the electronic states", "method": {"name": "r²SCAN+rVV10, with Löwdin's projections of the states", "program": "our DFT code", "known_error": "In our tests on 61 crystals, our DFT code and VASP agreed within 0.05 eV on a centre and 1 point on a share nine times in ten, but another choice of orbitals often changes a share by 10 to 60% of itself, and typically moves a centre by 0.1 eV, or by 0.3 for an early metal's d and 0.7 for a metal's p."}, "notes": ["Our DFT code projects the states on free atoms' orbitals, made orthogonal by Löwdin's method, and our own script averages over energy, so counts and shares are approximate.", "A shell's centre is the mean energy of the middle 80% of its filled states, over all its element's atoms, and its marks are the means around their 10% and 90% points. Its count includes its share of the bonds, so a formally empty shell has one too.", "Energies are from the valence-band top, and states are counted down to −17 eV. A shell may have gaps between its marks, so its centre is a mean and needn't be a level. Weight in a distant band can pull a mark far out, and the centre too.", "The shares of the highest filled and the lowest empty state are means over any states that are degenerate with them. Those within 0.3 eV can differ, since a flatter band nearby can outweigh that state.", "The rest of the states lies in shells that aren't named, such as most elements' outer s, or in no orbital, as between the atoms. Most metals' empty p shells aren't projected on, so their neighbours' counts and shares take in part of that weight.", "These states are calculated without spin–orbit coupling, which would split Te 5p and W 5d.", "The remaining notes are on the crystal's structure and ground state.", "Without spin–orbit coupling, a narrow gap in r²SCAN+rVV10 of a compound of Sb, Te, Hg or Tl can be too wide as well as too narrow.", "With spin–orbit coupling a gap in r²SCAN+rVV10 is usually too narrow, so it needn't be nearer the real one than the gap without."], "values": {"filled_shells": {"W 5d": {"electrons_per_atom": 5.2, "centre_eV": -2.4, "lower_mark_eV": -6.5, "upper_mark_eV": -0.5}, "Mo 4d": {"electrons_per_atom": 5.4, "centre_eV": -2.32, "lower_mark_eV": -6.1, "upper_mark_eV": -0.6}, "Te 5s": {"electrons_per_atom": 1.8, "centre_eV": -11.36, "lower_mark_eV": -12.5, "upper_mark_eV": -6.9}, "Te 5p": {"electrons_per_atom": 4.1, "centre_eV": -3.12, "lower_mark_eV": -5.3, "upper_mark_eV": -1.0}}, "shares_within_0.3_eV_of_the_valence_band_top_percent": {"Mo 4d": 36, "W 5d": 31, "Te 5p": 28, "Te 5s": 2, "the rest": 3}, "shares_within_0.3_eV_of_the_conduction_band_bottom_percent": {"Mo 4d": 65, "Te 5p": 23, "W 5d": 5, "Te 5s": 2, "the rest": 5}, "shares_of_the_highest_filled_state_percent": {"W 5d": 69, "Te 5p": 15, "Mo 4d": 13, "the rest": 3}, "shares_of_the_lowest_empty_state_percent": {"Mo 4d": 51, "Te 5p": 30, "W 5d": 9, "Te 5s": 3, "the rest": 6}}, "structure": {"cell": {"a": 3.54, "c": 22.029}, "sites": [["W", "1a", 0, 0, 0], ["Mo", "1a", 0, 0, 0.3557], ["Mo", "1b", "1/3", "2/3", 0.6777], ["Te", "1a", 0, 0, 0.5962], ["Te", "1a", 0, 0, 0.7592], ["Te", "1b", "1/3", "2/3", 0.0816], ["Te", "1b", "1/3", "2/3", 0.2743], ["Te", "1b", "1/3", "2/3", 0.4372], ["Te", "1b", "1/3", "2/3", 0.9183]], "relaxed_in": "r²SCAN+rVV10", "starting_structure": "a calculated one from the Alexandria database"}, "ground_state": {"method": "r²SCAN+rVV10", "program": "our DFT code", "energy_above_hull_meV_per_atom": 22, "magnetic_order": "none"}, "run_times": {"this_property": ["Our DFT code, r²SCAN+rVV10 single point with density of states (9 atoms, 300 k-points, 972-point k-mesh for the density of states): 28 s on 16 vCPUs (AMD EPYC)."]}}